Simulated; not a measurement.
{"series": "Binding of C₆H₆NO₆³⁻, to give M(II) with 1 × nitrilotriacetate, at a net charge of −1", "what_changes": "the element M", "about": "These values are gathered from the members' own records, and the series may have further members that aren't given here. A pair of members is compared in the methods that have both. The methods disagree on it if two put it in opposite orders, each by more than any stated margin, and it's otherwise too close to tell if one is within that margin. Signs are counted likewise. A percentage is null where the mean size is within the margin. Agreement between methods doesn't show that they're right.", "quantities": [{"quantity": "log₁₀ K of binding, with 12 outer waters", "methods_and_checks": ["Single points in def2-TZVPD and SMD water, with any CCSD(T) in a local approximation (DLPNO) and near its basis limit, on B3LYP-D4's structures and vibrations of the lowest forms that a learned potential proposed, at 25 °C. Any CCSD(T) has ωB97M-V's outer waters. All methods share their arrangements, which scatter by about 6 kJ/mol a solute, so small differences between members may be chance. Against 553 binding constants that were measured, or follow from measured constants, ωB97M-V's values with 12 outer waters were 2.5 powers of ten off on average (50% of their mean size), with a mean error of +1.8. The other methods' average misses were: PBE0-D3(BJ) 3.3, r²SCAN-D4 2.9, CCSD(T) 2.5 (on 131). Between like-charged cases that differ only in the ion or the ligand, the 2741 changes were off by 67% of their measured mean size, and 92% of the 1754 of a power of ten or more had the right sign. Within one oxidation state, the 2708 changes were off by 67% of their measured mean size, and 92% of the 1736 of a power of ten or more had the right sign. The check of ωB97M-V, whose marks were 2 powers of ten, 50% and 85%, was missed."], "members": [{"member": "Co", "note": "[Co(H₂O)₆]²⁺ + C₆H₆NO₆³⁻ ⇌ [Co(C₆H₆NO₆)(H₂O)₂]⁻ + 4 H₂O.", "ωB97M-V": 17.0, "PBE0-D3(BJ)": 20.3, "r²SCAN-D4": 19.6}, {"member": "Ni", "note": "[Ni(H₂O)₆]²⁺ + C₆H₆NO₆³⁻ ⇌ [Ni(C₆H₆NO₆)(H₂O)₂]⁻ + 4 H₂O.", "ωB97M-V": 19.9, "PBE0-D3(BJ)": 22.1, "r²SCAN-D4": 21.9}, {"member": "Cu", "note": "[Cu(H₂O)₆]²⁺ + C₆H₆NO₆³⁻ ⇌ [Cu(C₆H₆NO₆)(H₂O)₂]⁻ + 4 H₂O.", "ωB97M-V": 20.4, "PBE0-D3(BJ)": 23.3, "r²SCAN-D4": 23.7}, {"member": "Zn", "note": "[Zn(H₂O)₆]²⁺ + C₆H₆NO₆³⁻ ⇌ [Zn(C₆H₆NO₆)(H₂O)₂]⁻ + 4 H₂O.", "ωB97M-V": 16.4, "PBE0-D3(BJ)": 19.1, "r²SCAN-D4": 17.4}], "agreement": {"margin": 0.5, "all methods": {"on_each_member's_sign": {"agree": 4, "disagree": 0}, "on_each_pair's_order": {"agree": 5, "disagree": 0, "too_close_to_tell": 1}}, "PBE0-D3(BJ) against ωB97M-V": {"on_each_member's_sign": {"agree": 4, "disagree": 0}, "on_each_pair's_order": {"agree": 5, "disagree": 0, "too_close_to_tell": 1}, "mean_difference": 2.78, "mean_absolute_difference_as_percent_of_the_mean_size": 15.1, "mean_absolute_difference_in_changes_between_members_as_percent_of_their_mean_size": 23.5}, "r²SCAN-D4 against ωB97M-V": {"on_each_member's_sign": {"agree": 4, "disagree": 0}, "on_each_pair's_order": {"agree": 5, "disagree": 0, "too_close_to_tell": 1}, "mean_difference": 2.23, "mean_absolute_difference_as_percent_of_the_mean_size": 12.1, "mean_absolute_difference_in_changes_between_members_as_percent_of_their_mean_size": 50.3}}}, {"quantity": "log₁₀ K of binding, with no outer waters", "methods_and_checks": ["Single points in def2-TZVPD and SMD water, with any CCSD(T) in a local approximation (DLPNO) and near its basis limit, on B3LYP-D4's structures and vibrations of the lowest forms that a learned potential proposed, at 25 °C. Each species' form was chosen by ωB97M-V, allowing for outer waters, and so needn't be its lowest without them, or in another method. Against 553 binding constants that were measured, or follow from measured constants, ωB97M-V's values with no outer waters were 9.3 powers of ten off on average (185% of their mean size), with a mean error of +9.3. The other methods' average misses were: PBE0-D3(BJ) 10.0, r²SCAN-D4 10.1, LC-ωPBE-D3(BJ) 10.4, CCSD(T) 9.1 (on 188). Between like-charged cases that differ only in the ion or the ligand, the 2741 changes were off by 121% of their measured mean size, and 93% of the 1754 of a power of ten or more had the right sign. Within one oxidation state, the 2708 changes were off by 120% of their measured mean size, and 93% of the 1736 of a power of ten or more had the right sign. The check of ωB97M-V, whose marks were 2 powers of ten, 50% and 85%, was missed."], "members": [{"member": "Co", "note": "[Co(H₂O)₆]²⁺ + C₆H₆NO₆³⁻ ⇌ [Co(C₆H₆NO₆)(H₂O)₂]⁻ + 4 H₂O.", "ωB97M-V": 30.9, "PBE0-D3(BJ)": 31.7, "r²SCAN-D4": 31.7, "LC-ωPBE-D3(BJ)": 33.6}, {"member": "Ni", "note": "[Ni(H₂O)₆]²⁺ + C₆H₆NO₆³⁻ ⇌ [Ni(C₆H₆NO₆)(H₂O)₂]⁻ + 4 H₂O.", "ωB97M-V": 32.1, "PBE0-D3(BJ)": 32.6, "r²SCAN-D4": 32.7, "LC-ωPBE-D3(BJ)": 34.9}, {"member": "Cu", "note": "[Cu(H₂O)₆]²⁺ + C₆H₆NO₆³⁻ ⇌ [Cu(C₆H₆NO₆)(H₂O)₂]⁻ + 4 H₂O.", "ωB97M-V": 34.5, "PBE0-D3(BJ)": 35.8, "r²SCAN-D4": 36.5, "LC-ωPBE-D3(BJ)": 38.3}, {"member": "Zn", "note": "[Zn(H₂O)₆]²⁺ + C₆H₆NO₆³⁻ ⇌ [Zn(C₆H₆NO₆)(H₂O)₂]⁻ + 4 H₂O.", "ωB97M-V": 29.4, "PBE0-D3(BJ)": 30.1, "r²SCAN-D4": 28.8, "LC-ωPBE-D3(BJ)": 32.0}], "agreement": {"margin": 0.5, "all methods": {"on_each_member's_sign": {"agree": 4, "disagree": 0}, "on_each_pair's_order": {"agree": 6, "disagree": 0}}, "PBE0-D3(BJ) against ωB97M-V": {"on_each_member's_sign": {"agree": 4, "disagree": 0}, "on_each_pair's_order": {"agree": 6, "disagree": 0}, "mean_difference": 0.825, "mean_absolute_difference_as_percent_of_the_mean_size": 2.6, "mean_absolute_difference_in_changes_between_members_as_percent_of_their_mean_size": 15.2}, "r²SCAN-D4 against ωB97M-V": {"on_each_member's_sign": {"agree": 4, "disagree": 0}, "on_each_pair's_order": {"agree": 6, "disagree": 0}, "mean_difference": 0.7, "mean_absolute_difference_as_percent_of_the_mean_size": 3.2, "mean_absolute_difference_in_changes_between_members_as_percent_of_their_mean_size": 48.5}, "LC-ωPBE-D3(BJ) against ωB97M-V": {"on_each_member's_sign": {"agree": 4, "disagree": 0}, "on_each_pair's_order": {"agree": 6, "disagree": 0}, "mean_difference": 2.97, "mean_absolute_difference_as_percent_of_the_mean_size": 9.4, "mean_absolute_difference_in_changes_between_members_as_percent_of_their_mean_size": 22.4}}}, {"quantity": "the product's shortest bond from the centre to that ligand, in Å", "methods_and_checks": ["B3LYP-D4 in C-PCM water, with no outer waters. Each species' form was chosen by ωB97M-V, allowing for outer waters, and so needn't be its lowest without them, or in another method."], "members": [{"member": "Co", "note": "In [Co(C₆H₆NO₆)(H₂O)₂]⁻.", "B3LYP-D4": 2.059}, {"member": "Ni", "note": "In [Ni(C₆H₆NO₆)(H₂O)₂]⁻.", "B3LYP-D4": 2.033}, {"member": "Cu", "note": "In [Cu(C₆H₆NO₆)(H₂O)₂]⁻.", "B3LYP-D4": 1.982}, {"member": "Zn", "note": "In [Zn(C₆H₆NO₆)(H₂O)₂]⁻.", "B3LYP-D4": 2.075}]}]}